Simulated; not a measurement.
{"formula": "TlHgCl3", "space_group": "Pnma", "property": "effective masses", "method": {"name": "r²SCAN+rVV10 without spin–orbit coupling or phonons, as the bare bands' conductivity masses, averaged over each edge's carriers at 300 K", "program": "The DFT code and BoltzTraP2 26.3.1", "known_error": "In our tests against HSE06 with spin–orbit coupling, r²SCAN's mean masses were 8% off for the electrons of 12 semiconductors and 13% off for the holes of nine, which were mostly too light."}, "notes": ["A carrier's mass is the harmonic mean over directions.", "The distance to the next band is the least at one k-point, among the states within 0.1 eV of the edge.", "Spin–orbit coupling on its heavy atoms can change the masses markedly.", "Coordinates of k are in the reciprocal axes of the conventional cell.", "The remaining notes are on the crystal's structure and ground state.", "Without spin–orbit coupling, the gap in r²SCAN+rVV10 of a halide of Tl or Pb is typically about 10% too narrow."], "values": {"electron_mass_mₑ": 0.89, "electron_masses_by_direction_mₑ": {"along c": 0.57, "along b": 0.9, "along a": 2.1}, "electron_density_of_states_mass_mₑ": 1.6, "effective_density_of_conduction_states_at_300_K_per_cm3": 5.2e+19, "conduction_bottom_at": "zone-boundary point k = (0, 0, 0.5)", "distance_to_the_next_conduction_band_eV": 0.0, "hole_mass_mₑ": 1.9, "hole_masses_by_direction_mₑ": {"along b": 0.99, "along a": 2.5, "along c": 5.4}, "hole_density_of_states_mass_mₑ": 3.6, "effective_density_of_valence_states_at_300_K_per_cm3": 1.7e+20, "valence_top_at": "zone-boundary point k = (0, 0, 0.5)", "distance_to_the_next_valence_band_eV": 0.0}, "structure": {"cell": {"a": 8.911, "b": 4.275, "c": 14.072}, "sites": [["Tl", "4c", 0.0601, 0.25, 0.1704], ["Hg", "4c", 0.3268, 0.25, 0.95], ["Cl", "4c", 0.2201, 0.25, 0.7909], ["Cl", "4c", 0.3441, 0.25, 0.5134], ["Cl", "4c", 0.4594, 0.25, 0.1044]], "relaxed_in": "r²SCAN+rVV10", "starting_structure": "a calculated one from the Materials Project"}, "ground_state": {"method": "r²SCAN+rVV10", "program": "dft", "energy_above_hull_meV_per_atom": 0, "magnetic_order": "none"}, "notes_on_the_results": {"notes": ["Two bands meet at the conduction bottom."]}, "run_times": {"this_property": ["r²SCAN+rVV10 single point with band energies, 6 runs (20 atoms, 16 k-points): from 11 s (bands at 30 k-points) to 43 s (bands at 320 k-points) on 16 vCPUs (AMD EPYC), summing to 2.9 min.", "r²SCAN+rVV10 single point with band energies (20 atoms, 16 k-points, bands at 1 k-point): 15 s on 4 vCPUs (AMD EPYC).", "BoltzTraP2, band interpolation and Boltzmann transport (20 atoms, 8 bands, 417 irreducible k-points): 13 s on 4 vCPUs (AMD EPYC).", "Together these used 48 vCPU-minutes."]}}